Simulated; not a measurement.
{"formula": "Rb2PaI2Cl4", "space_group": "I4/mmm", "property": "refractive index and optical absorption", "method": {"name": "r²SCAN+rVV10 by independent particles, moved to HSE06's gap, without excitons, local fields, phonons or spin–orbit coupling", "program": "dft", "known_error": "We have no test on magnets, and in our tests on 54 other crystals with direct gaps over 1.2 eV, it missed the refractive index measured below the gap by 3% on average."}, "notes": ["Spin–orbit coupling, which is left out, splits a partly filled f shell, and may change the gap and this spectrum markedly.", "The onsets share the error of HSE06's gap. We have no test on such magnets, and in our tests on four magnetic dioxides of actinides HSE06 missed the measured gap by 0.3 eV on average.", "The remaining notes are on the crystal's structure and ground state.", "Few compounds of Pa have been made, so a missing competing phase is likelier than usual.", "A partly filled 5f shell has several states in r²SCAN, and a calculation can end in one that is up to 0.1 eV per atom above the lowest, with another gap and another ranking of the magnetic orders.", "r²SCAN puts the filled 5f levels of protactinium too high and the empty ones too low, so the real gap may be much wider than r²SCAN's, as it was by 1.5 to 2 eV in our tests of three dioxides.", "With spin–orbit coupling a gap in r²SCAN+rVV10 is usually too narrow, so it needn't be nearer the real one than the gap without.", "r²SCAN+rVV10 can choose the wrong magnetic order, or give one to a crystal that really has none."], "caution": "Some of these results are doubtful; see the notes after them.", "structure": {"cell": {"a": 7.578, "c": 11.341}, "sites": [["Rb", "4d", 0, 0.5, 0.25], ["Pa", "2a", 0, 0, 0], ["I", "4e", 0, 0, 0.269], ["Cl", "8h", 0.2444, 0.2444, 0]], "relaxed_in": "r²SCAN+rVV10", "starting_structure": "a calculated one from the Alexandria database"}, "values": {"refractive_index_at_long_wavelengths": 1.73, "electronic_permittivity": 2.98, "refractive_index_at_589_nm": 1.75, "refractive_index_at_589_nm_by_polarisation": {"across c": 1.74, "along c": 1.79}, "birefringence_at_long_wavelengths": 0.048, "birefringence_at_589_nm": 0.055, "abbe_number": 39, "onset_of_direct_absorption_at_1_per_μm_eV": 4.44, "onset_above_band_gap_eV": 1.09, "onset_of_direct_absorption_at_10_per_μm_eV": 6.07, "direct_absorption_at_589_nm_per_μm": 0, "efficiency_of_an_ideal_solar_cell_0.5_μm_thick_by_direct_absorption_percent": 0.0}, "ground_state": {"method": "r²SCAN+rVV10", "program": "dft", "energy_above_hull_meV_per_atom": 24, "magnetic_order": "antiferromagnetic", "kind_of_order_is_decided_in_this_method": false}, "notes_on_the_results": {"notes": ["Every transition is moved up by 2.10 eV, which makes the least direct gap 3.35 eV, as in HSE06. That is also its band gap.", "The transition across r²SCAN+rVV10's least direct gap is forbidden or nearly so: its Kane energy 2|p|²/m is under 0.01 eV. No transition at that point up to 3.0 eV higher has a mean Kane energy of 1 eV.", "Direct absorption that is under 1 per μm, but can still matter in a thick piece, begins at the least direct gap of 3.35 eV.", "Some polarisation reaches 1 per μm at 4.41 eV, and each has done so by 4.76 eV. But they don't all reach it at once until 5.78 eV. By axis, it is first reached at 4.41 eV across c and 4.75 eV along c.", "Up to 10 eV, the mean ε₂, smoothed by 0.1 eV, has peaks of 0.26 at 4.6 eV, 1.4 at 6.3 eV, 2.8 at 7.3 eV and 5.9 at 9.2 eV.", "The shift exceeds the gap that it corrects, so the strength of the absorption near the edge is uncertain. Where that absorption is strong, the index is uncertain too, even at long wavelengths. In a magnet one shift for all transitions is crude, and those within an ion's own shell, which colour many such crystals, are missing. With Pa, spin–orbit coupling could lower the edge by anything from almost nothing to about 1.2 eV, and no value from this spectrum is corrected for that. If p, d or f levels of Pa and I form a band edge, spin–orbit coupling mixes them, which can brighten a weak or forbidden transition, though not one that parity forbids, and can shrink the spread between polarisations. r²SCAN+rVV10 misplaces the f levels of Pa, so the transitions from or to them are unreliable.", "The remaining notes are on the crystal's structure and ground state.", "The ground state's moments on protactinium are the spins alone, without the orbital moments that spin–orbit coupling brings. The real moments on protactinium, and their order, may be quite different, or they may vanish.", "The magnetic order is undecided, since the lowest states are too close to rank with confidence. The spins lie 7.6 Å or more apart and hardly couple, so they would be paramagnetic at all but the lowest temperatures.", "The gap depends on the order: in r²SCAN+rVV10 and on the same k-points, another state, with a net moment of 1.0 μB per formula unit, has a gap that is 0.06 eV narrower."]}, "run_times": {"this_property": ["HSE06 single point with band energies, 2 runs (18 atoms, 18 k-points, bands at 5 k-points, spin-polarised): 4.2 to 5.2 min each on 32 vCPUs (Intel Xeon).", "PBEsol+U single point, 2 runs (18 atoms, 4 k-points, spin-polarised): 14 s each on 4 vCPUs (Intel Xeon).", "PBEsol+U search for the lowest filling of the orbitals (18 atoms, 4 k-points, spin-polarised, light settings): 10 s on 4 vCPUs (Intel Xeon).", "r²SCAN+rVV10 single point with independent-particle optics, 2 runs (18 atoms, 64 k-points, spin-polarised): 28 s (1 k-point for the optics, 55 empty bands) and 5.4 min (134 empty bands, k·p interpolation between the k-points) on 16 vCPUs.", "Together these used 6.7 vCPU-hours."]}}